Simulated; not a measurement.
{"formula": "InMoF6", "space_group": "R-3", "property": "magnetic ground state among collinear orders", "method": {"name": "r²SCAN+U (U = 2.7 eV on Mo)", "program": "dft", "known_error": "On oxides and halides with a U in our tests, it told rightly whether a magnet has a net moment or is an antiferromagnet in 158 of 184, missed measured ordered moments by 0.3 μB on average, and gave an order to 10 of 11 that really have none. Its competing phases and elements may have used one too. Put on one zero, their energies agreed within 0.13 meV per atom in nine of ten, but about one magnetic run in fifty ended in another state."}, "notes": ["The moments are spins alone, and a site's is that within a sphere whose radius is about 0.4 of its atom's shortest bond. That holds only a third to three quarters of a 4d or 5d ion's spin.", "The gap in r²SCAN+U may be too narrow, but a U on Mo or W can also open a gap in a crystal that is really a metal."], "caution": "Some of these results are doubtful; see the notes after them.", "structure": {"cell": {"a": 5.225, "c": 14.626}, "sites": [["In", "3a", 0, 0, 0], ["Mo", "3b", 0, 0, 0.5], ["F", "18f", 0.0018, 0.3613, 0.2501]], "relaxed_in": "r²SCAN+U (U = 2.7 eV on Mo)", "starting_structure": "a calculated one, made by putting other elements into a structure from the Materials Project or the Crystallography Open Database and relaxing it with the learned potential PET-OMat"}, "values": {"magnetic_order": "ferromagnetic", "kind_of_order_is_decided_in_this_method": false, "net_moment_μB_per_formula_unit": 3.0, "magnetisation_T": 0.3, "site_moments_μB": {"Mo": 1.77}, "list_of_orders": [{"order": "spins opposed in 2/3 of the Mo–Mo pairs at 5.23 Å and 1/3 at 5.73 Å", "energy_meV_per_magnetic_atom": 0.0}, {"order": "parallel spins", "energy_meV_per_magnetic_atom": 0}, {"order": "spins opposed in 2/3 of the Mo–Mo pairs at 5.23 Å and 2/3 at 5.73 Å", "energy_meV_per_magnetic_atom": 0.1}, {"order": "spins opposed in none of the Mo–Mo pairs at 5.23 Å and all at 5.73 Å", "energy_meV_per_magnetic_atom": 0.5}]}, "ground_state": {"method": "r²SCAN+U", "program": "dft", "energy_above_hull_meV_per_atom": 2}, "notes_on_the_results": {"notes": ["By their coarse meshes of k-points, the list's energies can be several meV off.", "The lowest orders that were compared lie within 1 meV per magnetic atom of each other, so in this method the crystal would order only below about 10 K, if at all, unless other pairs of spins couple more strongly.", "The magnetic order is undecided, since the lowest states are too close to rank with confidence. One of them has opposed spins and no net moment, and the values are for another.", "This is the lowest state found from five collinear starts. The list's distances and energies, per Mo, are from rougher runs with fewer k-points, on the structure relaxed from parallel spins. With the full k-points, and relaxed only where that promised a gain, the best other state lies within 0.1 meV per Mo of it. The gap depends on the order: in r²SCAN+U and on the same k-points, another state, with opposed spins and no net moment, has a gap that is 0.12 eV wider. The list leaves out the state without moments, which lies at +3213."]}}